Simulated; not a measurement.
{"material": "amorphous CaTiO₃ on GaN", "family": "amorphous insulators on GaN and silicon carbide", "design": {"channel": "GaN", "host": "Ca", "guest": "Ti", "share": 0.5, "nitrogen": 0}, "what": "one periodic stack of amorphous CaTiO₃ and GaN(0001), with two interfaces", "formula": "Ca22Ga120Ti22H18N120O75", "method": "Quenched from the melt with the learned potential PET-MAD, and partly relaxed in r²SCAN with the channel's inner planes held. The barriers use this stack's line-up, HSE06 edges for the channel, and dielectric-dependent PBE0 edges for the vibrating glass. The channel is two mirrored halves, whose backs are capped with hydrogen and face each other across a gap.", "check_against_measurements": {"summary": "Barriers for holes were compared with 18 photoemission values from three groups, mostly of simple oxides on GaN. A change of insulator within one group's values was 0.63 eV off, against 1.03 eV for predicting no change, but among the metal oxides alone it was hardly better than predicting no change. Barriers for electrons failed the same check (1.6 eV off, no better than no change), and oxynitrides, the interface's own dipole and the other properties are unchecked.", "properties": {"barrier for holes": {"bar": "missed, with an error in a change of 0.63 eV, where 0.5 was allowed and predicting no change gives 1.03", "least_change_taken_as_resolved": "0.65 eV"}}, "failed": {"barrier for electrons": "an error in a change of 1.63 eV, against a bar of 0.50 and 1.60 for predicting no change"}}, "known_limit": "Against 12 measured cases on GaN and SiC, ten of this method's conduction edges were within about 0.8 eV, as often high as low. MgO's was about 3 eV too low, and that of an oxide of Al and Ti 1.5 eV too high. So a change in the barrier for electrons between insulators was no better than predicting none.", "caveats": ["By our own rule, a cell is partly crystallised if its cations' strongest Bragg peak is over half a perfect crystal's. Glassy ones have 0.15 to 0.4 of it, and some lie between.", "The hybrid's gaps of these glasses can miss those of real films by about 2 eV either way. Silica's is 9.9 eV against a measured 8.9 (Afanas'ev and Stesmans, 2000), and MgO's barriers on GaN are 2.3 eV for holes and 0.1 for electrons, against a measured 1.2 and 2.8 (Supardan and colleagues, 2019)."], "against_photoemission": "This very pair wasn't compared. In the check's TiO₂ on GaN, the insulator's conduction edge over the channel's valence edge is 0.53 eV above one group's measured value, and the barrier for holes is 0.34 eV above one group's measured value. This design may miss by another amount.", "quench_ps": 13.8, "partly_crystallised": false, "strongest_bragg_peak_of_the_cations": 0.338, "barriers_ev": {"electrons": 1.287, "holes": 1.293}, "r2scan_gap_at_one_k_point_ev": 2.239, "largest_force_left_ev_angstrom": 0.09, "structure_from_learned_potential": {"lattice_angstrom": [[9.567, 5.524, 0.0], [-9.567, 5.524, 0.0], [0.0, 0.0, 47.446]], "sites_fractional": [["Ga", 0.997, 0.4983, 0.5888], ["Ga", 0.169, 0.8388, 0.5916], ["Ga", 0.0004, 0.002, 0.5914], ["Ga", 0.1645, 0.334, 0.5919], ["Ga", 0.3336, 0.6703, 0.5925], ["Ga", 0.3331, 0.1722, 0.5939], ["Ga", 0.4986, 0.504, 0.5932], ["Ga", 0.6583, 0.829, 0.5921], ["Ga", 0.5127, 0.0126, 0.5908], ["Ga", 0.6725, 0.3356, 0.5913], ["Ga", 0.8327, 0.666, 0.5908], ["Ga", 0.8339, 0.1643, 0.5887], ["N", 0.1684, 0.6705, 0.5782], ["N", 0.3382, 0.0073, 0.5797], ["N", 0.1678, 0.1688, 0.5778], ["N", 0.332, 0.5032, 0.5789], ["N", 0.4971, 0.8365, 0.5783], ["N", 0.5021, 0.3371, 0.58], ["N", 0.6625, 0.6662, 0.5778], ["N", 0.8283, 0.9927, 0.5777], ["N", 0.6735, 0.1741, 0.5755], ["N", 0.8331, 0.501, 0.5765], ["N", 0.0021, 0.8356, 0.578], ["N", 0.001, 0.3332, 0.5768], ["Ga", 0.1677, 0.6677, 0.5368], ["Ga", 0.3341, 0.0015, 0.5375], ["Ga", 0.1671, 0.1669, 0.537], ["Ga", 0.3333, 0.5005, 0.5373], ["Ga", 0.4997, 0.8335, 0.5369], ["Ga", 0.5002, 0.3339, 0.5377], ["Ga", 0.6657, 0.6664, 0.5369], ["Ga", 0.8324, 0.9981, 0.5366], ["Ga", 0.6675, 0.168, 0.5356], ["Ga", 0.8328, 0.4999, 0.5361], ["Ga", 0.0003, 0.8336, 0.5369], ["Ga", 0.0007, 0.3332, 0.5361], ["N", 0.0, 0.5, 0.5231], ["N", 0.1667, 0.8333, 0.5231], ["N", 0.0, 0.0, 0.5231], ["N", 0.1667, 0.3333, 0.5231], ["N", 0.3333, 0.6667, 0.5231], ["N", 0.3333, 0.1667, 0.5231], ["N", 0.5, 0.5, 0.5231], ["N", 0.6667, 0.8333, 0.5231], ["N", 0.5, 0.0, 0.5231], ["N", 0.6667, 0.3333, 0.5231], ["N", 0.8333, 0.6667, 0.5231], ["N", 0.8333, 0.1667, 0.5231], ["Ga", 0.0, 0.5, 0.4819], ["Ga", 0.1667, 0.8333, 0.4819], ["Ga", 0.0, 0.0, 0.4819], ["Ga", 0.1667, 0.3333, 0.4819], ["Ga", 0.3333, 0.6667, 0.4819], ["Ga", 0.3333, 0.1667, 0.4819], ["Ga", 0.5, 0.5, 0.4819], ["Ga", 0.6667, 0.8333, 0.4819], ["Ga", 0.5, 0.0, 0.4819], ["Ga", 0.6667, 0.3333, 0.4819], ["Ga", 0.8333, 0.6667, 0.4819], ["Ga", 0.8333, 0.1667, 0.4819], ["N", 0.1667, 0.6667, 0.4684], ["N", 0.3333, 1.0, 0.4684], ["N", 0.1667, 0.1667, 0.4684], ["N", 0.3333, 0.5, 0.4684], ["N", 0.5, 0.8333, 0.4684], ["N", 0.5, 0.3333, 0.4684], ["N", 0.6667, 0.6667, 0.4684], ["N", 0.8333, 1.0, 0.4684], ["N", 0.6667, 0.1667, 0.4684], ["N", 0.8333, 0.5, 0.4684], ["N", 0.0, 0.8333, 0.4684], ["N", 1.0, 0.3333, 0.4684], ["Ga", 0.1667, 0.6667, 0.4271], ["Ga", 0.3333, 1.0, 0.4271], ["Ga", 0.1667, 0.1667, 0.4271], ["Ga", 0.3333, 0.5, 0.4271], ["Ga", 0.5, 0.8333, 0.4271], ["Ga", 0.5, 0.3333, 0.4271], ["Ga", 0.6667, 0.6667, 0.4271], ["Ga", 0.8333, 1.0, 0.4271], ["Ga", 0.6667, 0.1667, 0.4271], ["Ga", 0.8333, 0.5, 0.4271], ["Ga", 0.0, 0.8333, 0.4271], ["Ga", 1.0, 0.3333, 0.4271], ["N", 0.0, 0.5, 0.4136], ["N", 0.1667, 0.8333, 0.4136], ["N", 0.0, 0.0, 0.4136], ["N", 0.1667, 0.3333, 0.4136], ["N", 0.3333, 0.6667, 0.4136], ["N", 0.3333, 0.1667, 0.4136], ["N", 0.5, 0.5, 0.4136], ["N", 0.6667, 0.8333, 0.4136], ["N", 0.5, 0.0, 0.4136], ["N", 0.6667, 0.3333, 0.4136], ["N", 0.8333, 0.6667, 0.4136], ["N", 0.8333, 0.1667, 0.4136], ["Ga", 0.0, 0.5, 0.3724], ["Ga", 0.1667, 0.8333, 0.3724], ["Ga", 0.0, 0.0, 0.3724], ["Ga", 0.1667, 0.3333, 0.3724], ["Ga", 0.3333, 0.6667, 0.3724], ["Ga", 0.3333, 0.1667, 0.3724], ["Ga", 0.5, 0.5, 0.3724], ["Ga", 0.6667, 0.8333, 0.3724], ["Ga", 0.5, 0.0, 0.3724], ["Ga", 0.6667, 0.3333, 0.3724], ["Ga", 0.8333, 0.6667, 0.3724], ["Ga", 0.8333, 0.1667, 0.3724], ["N", 0.1667, 0.6667, 0.3589], ["N", 0.3333, 1.0, 0.3589], ["N", 0.1667, 0.1667, 0.3589], ["N", 0.3333, 0.5, 0.3589], ["N", 0.5, 0.8333, 0.3589], ["N", 0.5, 0.3333, 0.3589], ["N", 0.6667, 0.6667, 0.3589], ["N", 0.8333, 1.0, 0.3589], ["N", 0.6667, 0.1667, 0.3589], ["N", 0.8333, 0.5, 0.3589], ["N", 0.0, 0.8333, 0.3589], ["N", 1.0, 0.3333, 0.3589], ["H", 0.3333, 1.0, 0.3374], ["H", 0.1667, 0.1667, 0.3374], ["H", 0.3333, 0.5, 0.3374], ["H", 0.5, 0.8333, 0.3374], ["H", 0.6667, 0.6667, 0.3374], ["H", 0.6667, 0.1667, 0.3374], ["H", 0.8333, 0.5, 0.3374], ["H", 0.0, 0.8333, 0.3374], ["H", 1.0, 0.3333, 0.3374], ["Ga", 0.9998, 0.5036, 0.0017], ["Ga", 0.1638, 0.836, 0.0007], ["Ga", 0.9984, 0.0022, 0.0028], ["Ga", 0.1682, 0.3332, 0.9975], ["Ga", 0.3315, 0.6673, 0.0001], ["Ga", 0.3293, 0.1656, 0.0011], ["Ga", 0.4991, 0.5042, 1.0], ["Ga", 0.666, 0.8346, 0.9988], ["Ga", 0.4943, 0.0005, 0.0016], ["Ga", 0.6657, 0.3318, 0.9989], ["Ga", 0.8342, 0.6666, 0.0021], ["Ga", 0.8336, 0.1705, 0.999], ["N", 0.1672, 0.6698, 0.014], ["N", 0.3287, 0.0007, 0.0147], ["N", 0.1649, 0.1687, 0.0142], ["N", 0.3315, 0.5011, 0.0129], ["N", 0.5007, 0.8333, 0.0132], ["N", 0.4994, 0.3356, 0.013], ["N", 0.6668, 0.6695, 0.0131], ["N", 0.829, 0.0011, 0.0135], ["N", 0.6643, 0.1668, 0.0134], ["N", 0.8297, 0.498, 0.0138], ["N", 0.9988, 0.8345, 0.015], ["N", 0.0024, 0.3366, 0.0129], ["Ga", 0.1672, 0.6673, 0.055], ["Ga", 0.3326, 0.0001, 0.0553], ["Ga", 0.167, 0.1678, 0.055], ["Ga", 0.3326, 0.4996, 0.0543], ["Ga", 0.5005, 0.8331, 0.0546], ["Ga", 0.5004, 0.3338, 0.0543], ["Ga", 0.6664, 0.6673, 0.0546], ["Ga", 0.832, 0.0001, 0.0547], ["Ga", 0.6669, 0.1672, 0.0545], ["Ga", 0.8324, 0.499, 0.055], ["Ga", 0.0005, 0.8336, 0.0555], ["Ga", 0.0009, 0.3333, 0.0542], ["N", 0.0, 0.5, 0.0682], ["N", 0.1667, 0.8333, 0.0682], ["N", 0.0, 0.0, 0.0682], ["N", 0.1667, 0.3333, 0.0682], ["N", 0.3333, 0.6667, 0.0682], ["N", 0.3333, 0.1667, 0.0682], ["N", 0.5, 0.5, 0.0682], ["N", 0.6667, 0.8333, 0.0682], ["N", 0.5, 0.0, 0.0682], ["N", 0.6667, 0.3333, 0.0682], ["N", 0.8333, 0.6667, 0.0682], ["N", 0.8333, 0.1667, 0.0682], ["Ga", 0.0, 0.5, 0.1095], ["Ga", 0.1667, 0.8333, 0.1095], ["Ga", 0.0, 0.0, 0.1095], ["Ga", 0.1667, 0.3333, 0.1095], ["Ga", 0.3333, 0.6667, 0.1095], ["Ga", 0.3333, 0.1667, 0.1095], ["Ga", 0.5, 0.5, 0.1095], ["Ga", 0.6667, 0.8333, 0.1095], ["Ga", 0.5, 0.0, 0.1095], ["Ga", 0.6667, 0.3333, 0.1095], ["Ga", 0.8333, 0.6667, 0.1095], ["Ga", 0.8333, 0.1667, 0.1095], ["N", 0.1667, 0.6667, 0.123], ["N", 0.3333, 1.0, 0.123], ["N", 0.1667, 0.1667, 0.123], ["N", 0.3333, 0.5, 0.123], ["N", 0.5, 0.8333, 0.123], ["N", 0.5, 0.3333, 0.123], ["N", 0.6667, 0.6667, 0.123], ["N", 0.8333, 1.0, 0.123], ["N", 0.6667, 0.1667, 0.123], ["N", 0.8333, 0.5, 0.123], ["N", 0.0, 0.8333, 0.123], ["N", 1.0, 0.3333, 0.123], ["Ga", 0.1667, 0.6667, 0.1642], ["Ga", 0.3333, 1.0, 0.1642], ["Ga", 0.1667, 0.1667, 0.1642], ["Ga", 0.3333, 0.5, 0.1642], ["Ga", 0.5, 0.8333, 0.1642], ["Ga", 0.5, 0.3333, 0.1642], ["Ga", 0.6667, 0.6667, 0.1642], ["Ga", 0.8333, 1.0, 0.1642], ["Ga", 0.6667, 0.1667, 0.1642], ["Ga", 0.8333, 0.5, 0.1642], ["Ga", 0.0, 0.8333, 0.1642], ["Ga", 1.0, 0.3333, 0.1642], ["N", 0.0, 0.5, 0.1777], ["N", 0.1667, 0.8333, 0.1777], ["N", 0.0, 0.0, 0.1777], ["N", 0.1667, 0.3333, 0.1777], ["N", 0.3333, 0.6667, 0.1777], ["N", 0.3333, 0.1667, 0.1777], ["N", 0.5, 0.5, 0.1777], ["N", 0.6667, 0.8333, 0.1777], ["N", 0.5, 0.0, 0.1777], ["N", 0.6667, 0.3333, 0.1777], ["N", 0.8333, 0.6667, 0.1777], ["N", 0.8333, 0.1667, 0.1777], ["Ga", 0.0, 0.5, 0.219], ["Ga", 0.1667, 0.8333, 0.219], ["Ga", 0.0, 0.0, 0.219], ["Ga", 0.1667, 0.3333, 0.219], ["Ga", 0.3333, 0.6667, 0.219], ["Ga", 0.3333, 0.1667, 0.219], ["Ga", 0.5, 0.5, 0.219], ["Ga", 0.6667, 0.8333, 0.219], ["Ga", 0.5, 0.0, 0.219], ["Ga", 0.6667, 0.3333, 0.219], ["Ga", 0.8333, 0.6667, 0.219], ["Ga", 0.8333, 0.1667, 0.219], ["N", 0.1667, 0.6667, 0.2324], ["N", 0.3333, 1.0, 0.2324], ["N", 0.1667, 0.1667, 0.2324], ["N", 0.3333, 0.5, 0.2324], ["N", 0.5, 0.8333, 0.2324], ["N", 0.5, 0.3333, 0.2324], ["N", 0.6667, 0.6667, 0.2324], ["N", 0.8333, 1.0, 0.2324], ["N", 0.6667, 0.1667, 0.2324], ["N", 0.8333, 0.5, 0.2324], ["N", 0.0, 0.8333, 0.2324], ["N", 1.0, 0.3333, 0.2324], ["H", 0.3333, 1.0, 0.2539], ["H", 0.1667, 0.1667, 0.2539], ["H", 0.3333, 0.5, 0.2539], ["H", 0.5, 0.8333, 0.2539], ["H", 0.6667, 0.6667, 0.2539], ["H", 0.6667, 0.1667, 0.2539], ["H", 0.8333, 0.5, 0.2539], ["H", 0.0, 0.8333, 0.2539], ["H", 1.0, 0.3333, 0.2539], ["Ca", 0.6249, 0.7741, 0.7708], ["O", 0.8095, 0.8338, 0.7373], ["Ti", 0.2689, 0.9479, 0.7214], ["Ti", 0.7524, 0.677, 0.714], ["O", 0.8914, 0.0063, 0.6777], ["O", 0.9213, 0.1826, 0.7354], ["Ca", 0.4249, 0.931, 0.6572], ["Ca", 0.5738, 0.6631, 0.8469], ["Ca", 0.3357, 0.2328, 0.7686], ["O", 0.4468, 0.8657, 0.9154], ["O", 0.7659, 0.4029, 0.688], ["O", 0.0962, 0.9328, 0.7197], ["O", 0.5758, 0.0542, 0.6271], ["O", 0.9104, 0.2524, 0.6742], ["Ti", 0.4806, 0.6605, 0.6572], ["O", 0.4371, 0.67, 0.8802], ["Ti", 0.3213, 0.715, 0.8178], ["O", 0.0791, 0.91, 0.8351], ["O", 0.4781, 0.7971, 0.6842], ["O", 0.8624, 0.6911, 0.9629], ["O", 0.0066, 0.5058, 0.6274], ["O", 0.696, 0.3286, 0.6302], ["O", 0.3244, 0.679, 0.6338], ["O", 0.502, 0.505, 0.9606], ["O", 0.2036, 0.5493, 0.8309], ["O", 0.0189, 0.3306, 0.7864], ["Ti", 0.9241, 0.5452, 0.7014], ["O", 0.8051, 0.0108, 0.789], ["Ca", 0.189, 0.6167, 0.8761], ["O", 0.155, 0.209, 0.6763], ["O", 0.0939, 0.6494, 0.6789], ["Ti", 0.3217, 0.8232, 0.9432], ["O", 0.9155, 0.8451, 0.9133], ["Ti", 0.2247, 0.9143, 0.818], ["O", 0.6238, 0.1157, 0.6803], ["Ti", 0.8517, 0.8373, 0.9468], ["Ca", 0.5238, 0.9183, 0.8703], ["O", 0.331, 0.5026, 0.6797], ["Ca", 0.5475, 0.2435, 0.7071], ["O", 0.4611, 0.9772, 0.9638], ["Ti", 0.96, 0.1699, 0.7707], ["O", 0.8679, 0.6924, 0.6863], ["O", 0.7226, 0.1332, 0.8968], ["Ca", 0.6666, 0.4854, 0.6557], ["O", 0.9941, 0.5257, 0.9627], ["Ca", 0.9582, 0.4207, 0.8233], ["O", 0.317, 0.8429, 0.8441], ["O", 0.8705, 0.5157, 0.7894], ["O", 0.9878, 0.992, 0.9638], ["Ca", 0.0653, 0.6324, 0.7607], ["O", 0.1581, 0.7031, 0.9181], ["O", 0.6096, 0.7848, 0.631], ["Ca", 0.0118, 0.3581, 0.94], ["Ca", 0.8962, 0.7056, 0.8145], ["Ca", 0.6931, 0.322, 0.9084], ["O", 0.033, 0.8286, 0.7761], ["Ca", 0.1447, 0.9957, 0.6629], ["O", 0.3874, 0.091, 0.7426], ["Ti", 0.7314, 0.2059, 0.65], ["O", 0.6451, 0.3287, 0.9597], ["O", 0.9922, 0.1272, 0.8971], ["O", 0.0868, 0.1003, 0.7672], ["O", 0.6159, 0.6571, 0.6827], ["O", 0.0112, 0.4857, 0.724], ["Ca", 0.9296, 0.9221, 0.8688], ["Ca", 0.0972, 0.3506, 0.7084], ["Ca", 0.8109, 0.8179, 0.6515], ["O", 0.1583, 0.3195, 0.6307], ["O", 0.87, 0.5586, 0.9122], ["Ti", 0.8518, 0.5742, 0.8723], ["O", 0.1689, 0.3236, 0.9592], ["Ti", 0.4353, 0.7832, 0.7222], ["O", 0.3306, 0.1785, 0.9622], ["O", 0.4535, 0.6422, 0.735], ["O", 0.609, 0.0582, 0.8231], ["Ti", 0.7242, 0.4988, 0.7675], ["O", 0.0003, 0.6168, 0.8507], ["O", 0.8606, 0.6062, 0.7356], ["O", 0.7377, 0.4001, 0.8643], ["O", 0.3346, 0.6816, 0.9607], ["O", 0.8108, 0.651, 0.6279], ["O", 0.786, 0.6856, 0.8575], ["Ti", 0.0029, 0.6594, 0.9395], ["O", 0.3401, 0.0778, 0.8033], ["Ti", 0.9987, 0.924, 0.7512], ["O", 0.3318, 0.0145, 0.6875], ["Ti", 0.9018, 0.2087, 0.8817], ["O", 0.7233, 0.9115, 0.8522], ["Ca", 0.7567, 0.0465, 0.7061], ["O", 0.1579, 0.8263, 0.9616], ["O", 0.5926, 0.3164, 0.7681], ["Ti", 0.433, 0.4746, 0.7105], ["Ti", 0.7558, 0.0401, 0.8249], ["O", 0.6797, 0.8304, 0.9571], ["O", 0.9978, 0.0081, 0.6299], ["O", 0.6051, 0.5094, 0.7291], ["O", 0.3219, 0.1892, 0.6333], ["Ca", 0.1465, 0.1435, 0.9338], ["Ca", 0.4692, 0.6488, 0.9272], ["O", 0.3, 0.354, 0.7321], ["Ti", 0.4884, 0.337, 0.9491], ["O", 0.8441, 0.1537, 0.6273], ["Ca", 0.6546, 0.0186, 0.9388], ["O", 0.4517, 0.3533, 0.683], ["O", 0.5689, 0.9283, 0.7414], ["O", 0.8976, 0.2006, 0.8423], ["O", 0.1813, 0.8342, 0.6316], ["O", 0.2345, 0.776, 0.7931], ["O", 0.6878, 0.6148, 0.7883], ["O", 0.4937, 0.7415, 0.8103], ["O", 0.27, 0.7849, 0.7306], ["O", 0.8324, 0.1835, 0.9611], ["Ca", 0.5287, 0.0884, 0.7798], ["O", 0.0019, 0.3872, 0.8924], ["Ti", 0.3072, 0.3258, 0.6538], ["Ti", 0.9817, 0.157, 0.6544], ["Ti", 0.1413, 0.6543, 0.6436], ["O", 0.4876, 0.3275, 0.913], ["O", 0.4663, 0.4992, 0.6331]]}, "structure_after_r2scan": {"lattice_angstrom": [[9.567, 5.524, 0.0], [-9.567, 5.524, 0.0], [0.0, 0.0, 47.446]], "sites_fractional": [["Ga", 0.9981, 0.4955, 0.5889], ["Ga", 0.17, 0.8342, 0.5913], ["Ga", 0.0008, 0.9982, 0.5912], ["Ga", 0.1653, 0.3306, 0.5918], ["Ga", 0.3351, 0.6667, 0.5927], ["Ga", 0.3342, 0.169, 0.5928], ["Ga", 0.5001, 0.5003, 0.5927], ["Ga", 0.6602, 0.8263, 0.5929], ["Ga", 0.5136, 0.0104, 0.5912], ["Ga", 0.6742, 0.3317, 0.5911], ["Ga", 0.833, 0.6622, 0.5906], ["Ga", 0.834, 0.1616, 0.5894], ["N", 0.1699, 0.6668, 0.5781], ["N", 0.3388, 0.0036, 0.5794], ["N", 0.1679, 0.1658, 0.5777], ["N", 0.3333, 0.5, 0.5789], ["N", 0.4989, 0.8337, 0.5789], ["N", 0.504, 0.3344, 0.5796], ["N", 0.6635, 0.6642, 0.5779], ["N", 0.8291, 0.9906, 0.5781], ["N", 0.6745, 0.1705, 0.5755], ["N", 0.8347, 0.498, 0.5763], ["N", 0.003, 0.8321, 0.578], ["N", 0.0015, 0.33, 0.5771], ["Ga", 0.1678, 0.6672, 0.5368], ["Ga", 0.3343, 0.001, 0.5374], ["Ga", 0.1669, 0.1666, 0.5369], ["Ga", 0.3334, 0.5002, 0.5373], ["Ga", 0.5, 0.8333, 0.5373], ["Ga", 0.5007, 0.3338, 0.5376], ["Ga", 0.6658, 0.6665, 0.537], ["Ga", 0.8323, 0.9978, 0.5369], ["Ga", 0.6677, 0.1676, 0.5356], ["Ga", 0.833, 0.4996, 0.5361], ["Ga", 0.0004, 0.8332, 0.5369], ["Ga", 0.0005, 0.3327, 0.5363], ["N", 0.0, 0.5, 0.5231], ["N", 0.1667, 0.8333, 0.5231], ["N", 0.0, 0.0, 0.5231], ["N", 0.1667, 0.3333, 0.5231], ["N", 0.3333, 0.6667, 0.5231], ["N", 0.3333, 0.1667, 0.5231], ["N", 0.5, 0.5, 0.5231], ["N", 0.6667, 0.8333, 0.5231], ["N", 0.5, 0.0, 0.5231], ["N", 0.6667, 0.3333, 0.5231], ["N", 0.8333, 0.6667, 0.5231], ["N", 0.8333, 0.1667, 0.5231], ["Ga", 0.0, 0.5, 0.4819], ["Ga", 0.1667, 0.8333, 0.4819], ["Ga", 0.0, 0.0, 0.4819], ["Ga", 0.1667, 0.3333, 0.4819], ["Ga", 0.3333, 0.6667, 0.4819], ["Ga", 0.3333, 0.1667, 0.4819], ["Ga", 0.5, 0.5, 0.4819], ["Ga", 0.6667, 0.8333, 0.4819], ["Ga", 0.5, 0.0, 0.4819], ["Ga", 0.6667, 0.3333, 0.4819], ["Ga", 0.8333, 0.6667, 0.4819], ["Ga", 0.8333, 0.1667, 0.4819], ["N", 0.1667, 0.6667, 0.4684], ["N", 0.3333, 1.0, 0.4684], ["N", 0.1667, 0.1667, 0.4684], ["N", 0.3333, 0.5, 0.4684], ["N", 0.5, 0.8333, 0.4684], ["N", 0.5, 0.3333, 0.4684], ["N", 0.6667, 0.6667, 0.4684], ["N", 0.8333, 1.0, 0.4684], ["N", 0.6667, 0.1667, 0.4684], ["N", 0.8333, 0.5, 0.4684], ["N", 0.0, 0.8333, 0.4684], ["N", 1.0, 0.3333, 0.4684], ["Ga", 0.1667, 0.6667, 0.4271], ["Ga", 0.3333, 1.0, 0.4271], ["Ga", 0.1667, 0.1667, 0.4271], ["Ga", 0.3333, 0.5, 0.4271], ["Ga", 0.5, 0.8333, 0.4271], ["Ga", 0.5, 0.3333, 0.4271], ["Ga", 0.6667, 0.6667, 0.4271], ["Ga", 0.8333, 1.0, 0.4271], ["Ga", 0.6667, 0.1667, 0.4271], ["Ga", 0.8333, 0.5, 0.4271], ["Ga", 0.0, 0.8333, 0.4271], ["Ga", 1.0, 0.3333, 0.4271], ["N", 0.0, 0.5, 0.4136], ["N", 0.1667, 0.8333, 0.4136], ["N", 0.0, 0.0, 0.4136], ["N", 0.1667, 0.3333, 0.4136], ["N", 0.3333, 0.6667, 0.4136], ["N", 0.3333, 0.1667, 0.4136], ["N", 0.5, 0.5, 0.4136], ["N", 0.6667, 0.8333, 0.4136], ["N", 0.5, 0.0, 0.4136], ["N", 0.6667, 0.3333, 0.4136], ["N", 0.8333, 0.6667, 0.4136], ["N", 0.8333, 0.1667, 0.4136], ["Ga", 0.0, 0.5, 0.3724], ["Ga", 0.1667, 0.8333, 0.3724], ["Ga", 0.0, 0.0, 0.3724], ["Ga", 0.1667, 0.3333, 0.3724], ["Ga", 0.3333, 0.6667, 0.3724], ["Ga", 0.3333, 0.1667, 0.3724], ["Ga", 0.5, 0.5, 0.3724], ["Ga", 0.6667, 0.8333, 0.3724], ["Ga", 0.5, 0.0, 0.3724], ["Ga", 0.6667, 0.3333, 0.3724], ["Ga", 0.8333, 0.6667, 0.3724], ["Ga", 0.8333, 0.1667, 0.3724], ["N", 0.1667, 0.6667, 0.3589], ["N", 0.3333, 1.0, 0.3589], ["N", 0.1667, 0.1667, 0.3589], ["N", 0.3333, 0.5, 0.3589], ["N", 0.5, 0.8333, 0.3589], ["N", 0.5, 0.3333, 0.3589], ["N", 0.6667, 0.6667, 0.3589], ["N", 0.8333, 1.0, 0.3589], ["N", 0.6667, 0.1667, 0.3589], ["N", 0.8333, 0.5, 0.3589], ["N", 0.0, 0.8333, 0.3589], ["N", 1.0, 0.3333, 0.3589], ["H", 0.3333, 1.0, 0.3374], ["H", 0.1667, 0.1667, 0.3374], ["H", 0.3333, 0.5, 0.3374], ["H", 0.5, 0.8333, 0.3374], ["H", 0.6667, 0.6667, 0.3374], ["H", 0.6667, 0.1667, 0.3374], ["H", 0.8333, 0.5, 0.3374], ["H", 0.0, 0.8333, 0.3374], ["H", 1.0, 0.3333, 0.3374], ["Ga", 0.0002, 0.5063, 0.0014], ["Ga", 0.1645, 0.8349, 0.9995], ["Ga", 0.9994, 0.0014, 0.0019], ["Ga", 0.1653, 0.3342, 0.9972], ["Ga", 0.3318, 0.6671, 0.0003], ["Ga", 0.3283, 0.1655, 0.0012], ["Ga", 0.4981, 0.5033, 0.0003], ["Ga", 0.6686, 0.8326, 0.9983], ["Ga", 0.4946, 0.9999, 0.0007], ["Ga", 0.6651, 0.3311, 0.9991], ["Ga", 0.8337, 0.6654, 0.0027], ["Ga", 0.8325, 0.1705, 0.9987], ["N", 0.1685, 0.6712, 0.0141], ["N", 0.329, 0.0002, 0.0141], ["N", 0.1637, 0.169, 0.0138], ["N", 0.3306, 0.5003, 0.013], ["N", 0.5029, 0.8334, 0.0126], ["N", 0.4989, 0.3351, 0.0132], ["N", 0.6665, 0.6684, 0.0133], ["N", 0.8305, 0.0007, 0.0128], ["N", 0.6632, 0.1658, 0.0133], ["N", 0.8289, 0.4971, 0.0141], ["N", 0.0001, 0.8343, 0.0145], ["N", 0.0004, 0.3373, 0.0128], ["Ga", 0.1672, 0.6676, 0.0549], ["Ga", 0.3325, 0.9998, 0.0549], ["Ga", 0.1665, 0.1678, 0.0547], ["Ga", 0.3321, 0.4994, 0.0543], ["Ga", 0.5009, 0.8333, 0.0542], ["Ga", 0.5003, 0.3337, 0.0544], ["Ga", 0.6662, 0.6673, 0.0547], ["Ga", 0.8322, 0.0001, 0.0543], ["Ga", 0.6665, 0.1668, 0.0544], ["Ga", 0.8323, 0.4987, 0.0551], ["Ga", 0.0011, 0.8339, 0.0552], ["Ga", 0.0005, 0.3336, 0.054], ["N", 0.0, 0.5, 0.0682], ["N", 0.1667, 0.8333, 0.0682], ["N", 0.0, 0.0, 0.0682], ["N", 0.1667, 0.3333, 0.0682], ["N", 0.3333, 0.6667, 0.0682], ["N", 0.3333, 0.1667, 0.0682], ["N", 0.5, 0.5, 0.0682], ["N", 0.6667, 0.8333, 0.0682], ["N", 0.5, 0.0, 0.0682], ["N", 0.6667, 0.3333, 0.0682], ["N", 0.8333, 0.6667, 0.0682], ["N", 0.8333, 0.1667, 0.0682], ["Ga", 0.0, 0.5, 0.1095], ["Ga", 0.1667, 0.8333, 0.1095], ["Ga", 0.0, 0.0, 0.1095], ["Ga", 0.1667, 0.3333, 0.1095], ["Ga", 0.3333, 0.6667, 0.1095], ["Ga", 0.3333, 0.1667, 0.1095], ["Ga", 0.5, 0.5, 0.1095], ["Ga", 0.6667, 0.8333, 0.1095], ["Ga", 0.5, 0.0, 0.1095], ["Ga", 0.6667, 0.3333, 0.1095], ["Ga", 0.8333, 0.6667, 0.1095], ["Ga", 0.8333, 0.1667, 0.1095], ["N", 0.1667, 0.6667, 0.123], ["N", 0.3333, 1.0, 0.123], ["N", 0.1667, 0.1667, 0.123], ["N", 0.3333, 0.5, 0.123], ["N", 0.5, 0.8333, 0.123], ["N", 0.5, 0.3333, 0.123], ["N", 0.6667, 0.6667, 0.123], ["N", 0.8333, 1.0, 0.123], ["N", 0.6667, 0.1667, 0.123], ["N", 0.8333, 0.5, 0.123], ["N", 0.0, 0.8333, 0.123], ["N", 1.0, 0.3333, 0.123], ["Ga", 0.1667, 0.6667, 0.1642], ["Ga", 0.3333, 1.0, 0.1642], ["Ga", 0.1667, 0.1667, 0.1642], ["Ga", 0.3333, 0.5, 0.1642], ["Ga", 0.5, 0.8333, 0.1642], ["Ga", 0.5, 0.3333, 0.1642], ["Ga", 0.6667, 0.6667, 0.1642], ["Ga", 0.8333, 1.0, 0.1642], ["Ga", 0.6667, 0.1667, 0.1642], ["Ga", 0.8333, 0.5, 0.1642], ["Ga", 0.0, 0.8333, 0.1642], ["Ga", 1.0, 0.3333, 0.1642], ["N", 0.0, 0.5, 0.1777], ["N", 0.1667, 0.8333, 0.1777], ["N", 0.0, 0.0, 0.1777], ["N", 0.1667, 0.3333, 0.1777], ["N", 0.3333, 0.6667, 0.1777], ["N", 0.3333, 0.1667, 0.1777], ["N", 0.5, 0.5, 0.1777], ["N", 0.6667, 0.8333, 0.1777], ["N", 0.5, 0.0, 0.1777], ["N", 0.6667, 0.3333, 0.1777], ["N", 0.8333, 0.6667, 0.1777], ["N", 0.8333, 0.1667, 0.1777], ["Ga", 0.0, 0.5, 0.219], ["Ga", 0.1667, 0.8333, 0.219], ["Ga", 0.0, 0.0, 0.219], ["Ga", 0.1667, 0.3333, 0.219], ["Ga", 0.3333, 0.6667, 0.219], ["Ga", 0.3333, 0.1667, 0.219], ["Ga", 0.5, 0.5, 0.219], ["Ga", 0.6667, 0.8333, 0.219], ["Ga", 0.5, 0.0, 0.219], ["Ga", 0.6667, 0.3333, 0.219], ["Ga", 0.8333, 0.6667, 0.219], ["Ga", 0.8333, 0.1667, 0.219], ["N", 0.1667, 0.6667, 0.2324], ["N", 0.3333, 1.0, 0.2324], ["N", 0.1667, 0.1667, 0.2324], ["N", 0.3333, 0.5, 0.2324], ["N", 0.5, 0.8333, 0.2324], ["N", 0.5, 0.3333, 0.2324], ["N", 0.6667, 0.6667, 0.2324], ["N", 0.8333, 1.0, 0.2324], ["N", 0.6667, 0.1667, 0.2324], ["N", 0.8333, 0.5, 0.2324], ["N", 0.0, 0.8333, 0.2324], ["N", 1.0, 0.3333, 0.2324], ["H", 0.3333, 1.0, 0.2539], ["H", 0.1667, 0.1667, 0.2539], ["H", 0.3333, 0.5, 0.2539], ["H", 0.5, 0.8333, 0.2539], ["H", 0.6667, 0.6667, 0.2539], ["H", 0.6667, 0.1667, 0.2539], ["H", 0.8333, 0.5, 0.2539], ["H", 0.0, 0.8333, 0.2539], ["H", 1.0, 0.3333, 0.2539], ["Ca", 0.6313, 0.7423, 0.7723], ["O", 0.817, 0.7978, 0.7396], ["Ti", 0.2721, 0.9157, 0.7199], ["Ti", 0.7547, 0.6445, 0.7146], ["O", 0.8905, 0.9927, 0.6779], ["O", 0.92, 0.144, 0.7364], ["Ca", 0.4409, 0.9136, 0.6573], ["Ca", 0.575, 0.6302, 0.8497], ["Ca", 0.3382, 0.1964, 0.7681], ["O", 0.4499, 0.8544, 0.9152], ["O", 0.7709, 0.3747, 0.6843], ["O", 0.0963, 0.8921, 0.7212], ["O", 0.5787, 0.0519, 0.6273], ["O", 0.9159, 0.2392, 0.6755], ["Ti", 0.4901, 0.6466, 0.6579], ["O", 0.4375, 0.6495, 0.8808], ["Ti", 0.3247, 0.6748, 0.8183], ["O", 0.0787, 0.865, 0.8351], ["O", 0.4927, 0.7843, 0.6859], ["O", 0.8571, 0.6856, 0.9637], ["O", 0.0123, 0.5013, 0.6274], ["O", 0.703, 0.3228, 0.6294], ["O", 0.3291, 0.6714, 0.6342], ["O", 0.4979, 0.5024, 0.961], ["O", 0.2065, 0.51, 0.8321], ["O", 0.0294, 0.291, 0.7863], ["Ti", 0.9277, 0.5159, 0.6999], ["O", 0.8119, 0.9737, 0.7908], ["Ca", 0.1874, 0.5832, 0.8765], ["O", 0.1569, 0.1932, 0.6754], ["O", 0.0979, 0.6372, 0.6796], ["Ti", 0.3223, 0.8177, 0.9427], ["O", 0.9414, 0.7961, 0.9153], ["Ti", 0.2164, 0.8668, 0.8149], ["O", 0.627, 0.0985, 0.6807], ["Ti", 0.8628, 0.8304, 0.9454], ["Ca", 0.519, 0.887, 0.8696], ["O", 0.3372, 0.4859, 0.6802], ["Ca", 0.5456, 0.2204, 0.7064], ["O", 0.4642, 0.974, 0.9627], ["Ti", 0.9624, 0.1283, 0.7712], ["O", 0.8656, 0.6604, 0.6863], ["O", 0.7324, 0.1182, 0.8979], ["Ca", 0.6699, 0.4714, 0.6553], ["O", 0.9978, 0.5377, 0.9633], ["Ca", 0.9717, 0.3831, 0.8223], ["O", 0.3139, 0.8037, 0.8428], ["O", 0.8756, 0.4754, 0.7885], ["O", 0.9932, 0.9862, 0.9625], ["Ca", 0.0709, 0.5984, 0.7595], ["O", 0.1596, 0.6952, 0.9166], ["O", 0.6165, 0.7781, 0.6322], ["Ca", 0.9955, 0.3645, 0.9398], ["Ca", 0.8938, 0.6581, 0.8156], ["Ca", 0.6695, 0.2851, 0.9098], ["O", 0.0469, 0.7918, 0.779], ["Ca", 0.1647, 0.994, 0.6595], ["O", 0.3905, 0.0589, 0.7411], ["Ti", 0.7397, 0.2054, 0.6516], ["O", 0.6407, 0.3244, 0.96], ["O", 0.974, 0.0673, 0.8987], ["O", 0.0904, 0.0606, 0.7671], ["O", 0.6213, 0.6378, 0.6829], ["O", 0.0151, 0.4554, 0.7222], ["Ca", 0.9387, 0.8798, 0.8701], ["Ca", 0.0975, 0.3143, 0.7101], ["Ca", 0.8187, 0.8033, 0.6531], ["O", 0.1621, 0.3138, 0.6306], ["O", 0.8743, 0.5132, 0.9129], ["Ti", 0.8453, 0.5303, 0.8735], ["O", 0.1561, 0.3267, 0.9589], ["Ti", 0.4449, 0.7576, 0.7234], ["O", 0.3254, 0.1797, 0.9624], ["O", 0.4666, 0.616, 0.7353], ["O", 0.6117, 0.0187, 0.8229], ["Ti", 0.7295, 0.4602, 0.7671], ["O", 0.9884, 0.5628, 0.8506], ["O", 0.8636, 0.57, 0.735], ["O", 0.7153, 0.3617, 0.8665], ["O", 0.3347, 0.6785, 0.9609], ["O", 0.8104, 0.6398, 0.6275], ["O", 0.7881, 0.6499, 0.8589], ["Ti", 0.0037, 0.662, 0.9364], ["O", 0.3353, 0.0316, 0.8012], ["Ti", 0.004, 0.8819, 0.7532], ["O", 0.3322, 0.9875, 0.6861], ["Ti", 0.9069, 0.1729, 0.8834], ["O", 0.7269, 0.877, 0.8538], ["Ca", 0.7523, 0.0248, 0.7061], ["O", 0.1625, 0.8254, 0.9604], ["O", 0.5933, 0.2793, 0.7677], ["Ti", 0.4359, 0.4487, 0.7104], ["Ti", 0.7609, 0.0048, 0.8265], ["O", 0.689, 0.8224, 0.9561], ["O", 0.9984, 0.9972, 0.6298], ["O", 0.6084, 0.4715, 0.7271], ["O", 0.325, 0.1836, 0.632], ["Ca", 0.1489, 0.1563, 0.9336], ["Ca", 0.4661, 0.6408, 0.9279], ["O", 0.3053, 0.3237, 0.732], ["Ti", 0.4859, 0.3354, 0.9497], ["O", 0.8489, 0.1529, 0.6278], ["Ca", 0.6573, 0.0025, 0.9389], ["O", 0.4524, 0.3325, 0.6817], ["O", 0.575, 0.9019, 0.7433], ["O", 0.8995, 0.1676, 0.8438], ["O", 0.183, 0.8243, 0.6311], ["O", 0.2399, 0.7276, 0.7917], ["O", 0.6962, 0.5793, 0.7872], ["O", 0.4979, 0.6995, 0.8116], ["O", 0.2773, 0.7555, 0.7299], ["O", 0.8251, 0.1797, 0.9609], ["Ca", 0.5294, 0.0492, 0.7793], ["O", 0.0285, 0.3492, 0.8932], ["Ti", 0.308, 0.3183, 0.6531], ["Ti", 0.9819, 0.1426, 0.6546], ["Ti", 0.1469, 0.6475, 0.644], ["O", 0.4795, 0.3211, 0.9135], ["O", 0.4702, 0.4912, 0.6328]]}, "definitions": "The barrier for holes is the channel's valence edge less the insulator's, and that for electrons is the insulator's conduction edge less the channel's. By our own rule, the glass's valence edge passes over one filled level for every 20 anions, which in oxides usually puts it 0.2 to 0.7 eV under the highest, and with nitrogen can put it further. Its conduction edge passes over up to as many empty levels that are spread over fewer than ten atoms.", "run_times": ["r²SCAN and HSE06 on the channel's crystal (4 atoms): 11 s on 16 vCPUs (Intel Xeon).", "melt, quench and vibrations of the glass with PET-MAD, 6 runs (105 atoms): 1,193 to 3,010 s each on 4 vCPUs (AMD EPYC, Intel Xeon).", "r²SCAN relaxation of the glass in the DFT code, 6 runs (105 atoms): 126 to 550 s each on 16 vCPUs (AMD EPYC, Intel Xeon).", "levels of the glass in the DFT code, once with HSE06 and twice with dielectric-dependent PBE0, 6 runs (105 atoms): 254 to 736 s each on 16 vCPUs (AMD EPYC, Intel Xeon).", "melt and quench of the insulator on the channel with PET-MAD, 10 runs (287 atoms): 1,494 to 7,200 s each on 16 vCPUs (AMD EPYC).", "r²SCAN relaxation of the stack in the DFT code, 10 runs (377 atoms): 520 to 1,186 s each on 16 vCPUs (AMD EPYC, Intel Xeon)."]}